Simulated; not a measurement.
{"formula": "Sr2Mg6Zn3", "space_group": "P-62m", "property": "plasma frequency and Fermi velocity", "method": {"name": "r²SCAN", "program": "The DFT code and BoltzTraP2 26.3.1", "known_error": "In our tests on 28 metals, its plasma frequencies missed the measured ones by 13% in the median and were mostly too high, most of all in the magnets Fe and FeSn, at 1.7 and 2.6 times the measured."}, "notes": ["BoltzTraP2 interpolated the bands from 1092 irreducible k-points. The sums over the Fermi surface are at 300 K, without spin–orbit coupling. The plasma frequency is Drude's, unscreened. All electrons are taken to have one mean free path λ, which isn't calculated. Correlations that make electrons heavier are left out."], "structure": {"cell": {"a": 8.5, "c": 4.522}, "sites": [["Sr", "2c", "1/3", "2/3", 0], ["Mg", "3f", 0.2052, 0, 0], ["Mg", "3g", 0.7139, 0, 0.5], ["Zn", "3g", 0.3852, 0, 0.5]], "relaxed_in": "r²SCAN", "starting_structure": "a calculated one from the Alexandria database"}, "values": {"plasma_frequency_eV": 4.67, "rms_fermi_velocity_1e5_m_per_s": 5.72, "resistivity_times_mean_free_path_1e-16_ohm_m2": 14.2, "lowest_plasma_frequency_eV": 3.94, "highest_plasma_frequency_eV": 5.86, "resistivity_times_mean_free_path_along_best_axis_1e-16_ohm_m2": 10.2, "resistivity_times_mean_free_path_along_worst_axis_1e-16_ohm_m2": 17.8}, "ground_state": {"method": "r²SCAN", "program": "dft", "energy_above_hull_meV_per_atom": 77, "magnetic_order": "none"}, "notes_on_the_results": {"notes": ["The plasma frequency is 3.94 eV in the ab plane and 5.86 along c, with a root mean square of 4.67. On their own k-mesh, these sums have 0.66 states per eV and atom at the Fermi level.", "The resistivity times λ is 17.8 × 10⁻¹⁶ Ω m² in the ab plane and 10.2 along c, with a harmonic mean of 14.2."]}, "run_times": {"this_property": ["r²SCAN single point with band energies (11 atoms, 225 k-points, bands at 42 k-points): 19 s on 4 vCPUs (AMD EPYC).", "r²SCAN single point with band energies, 8 runs (11 atoms, 225 k-points): from 8 s (bands at 80 k-points) to 53 s (bands at 1,092 k-points) on 16 vCPUs, summing to 3.4 min.", "BoltzTraP2, band interpolation and Boltzmann transport, 5 runs (11 atoms): from 7 s (9 bands, 42 irreducible k-points) to 18 s (8 bands, 1,092 irreducible k-points) on 4 vCPUs (Intel Xeon), summing to 52 s.", "Together these used 59 vCPU-minutes."]}}